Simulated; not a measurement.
{"formula": "Tl3BiSc2Se6", "space_group": "C2/m", "property": "refractive index and optical absorption", "method": {"name": "r²SCAN with spin–orbit coupling, by independent particles, with the shift that would give HSE06's gap without the coupling, and without excitons, local fields or phonons", "program": "dft", "known_error": "In our tests it missed 15 measured gaps of compounds of Tl, Pb or Bi by 0.4 eV on average, mostly too low, and eight refractive indices were 4% too high."}, "notes": ["Each transition is smeared by 0.1 eV, which limits how well an onset is placed.", "The remaining notes are on the crystal's structure and ground state.", "Without spin–orbit coupling, the gap in r²SCAN+rVV10 of a compound of Pb, Bi or Po can be far wider than the real one, as it is in PbTe and Bi₂Te₃.", "With spin–orbit coupling a gap in r²SCAN+rVV10 is usually too narrow, so it needn't be nearer the real one than the gap without."], "values": {"refractive_index_at_long_wavelengths": 3.35, "electronic_permittivity": 11.2, "refractive_index_at_589_nm": 4.24, "refractive_index_at_589_nm_by_polarisation": {"at 9° from a": 4.17, "along b": 4.23, "nearly perpendicular to the ab plane": 4.34}, "birefringence_at_long_wavelengths": 0.137, "birefringence_at_589_nm": 0.163, "abbe_number": null, "onset_of_direct_absorption_at_1_per_μm_eV": 1.59, "onset_above_band_gap_eV": 1.09, "onset_of_direct_absorption_at_10_per_μm_eV": 1.95, "direct_absorption_at_589_nm_per_μm": 16, "efficiency_of_an_ideal_solar_cell_0.5_μm_thick_by_direct_absorption_percent": 5.9}, "structure": {"cell": {"a": 7.011, "b": 12.122, "c": 7.965, "beta": 106.99}, "sites": [["Tl", "2a", 0, 0, 0], ["Tl", "4g", 0, 0.3393, 0], ["Bi", "2d", 0, 0.5, 0.5], ["Sc", "4h", 0, 0.1673, 0.5], ["Se", "4i", 0.2125, 0, 0.6986], ["Se", "8j", 0.2443, 0.3233, 0.7031]], "relaxed_in": "r²SCAN+rVV10", "starting_structure": "a calculated one from the Alexandria database"}, "ground_state": {"method": "r²SCAN+rVV10", "program": "dft", "energy_above_hull_meV_per_atom": 5, "magnetic_order": "none"}, "notes_on_the_results": {"notes": ["Every transition is moved up by 0.28 eV, which without the coupling would make the least direct gap 1.79 eV, as in HSE06. The coupling narrows r²SCAN's least direct gap by 0.49 eV, to 1.02 eV, which the shift makes 1.30 eV. It narrows r²SCAN's band gap by 0.34 eV, and the same change turns the 0.84 eV in HSE06 into 0.50 eV.", "Some polarisation reaches 1 per μm at 1.42 eV, and at 1.66 eV all of them do, a spread of 0.24 eV. The first polarisation lies perpendicular to the ab plane and the last perpendicular to the bc plane, 72° apart.", "Up to 8 eV, the mean ε₂, smoothed by 0.1 eV, has a peak of 16 at 3.3 eV.", "Light of 589 nm lies above the direct gap, so the index there is the real part of a complex one, which we haven't tested and which can change fast with the wavelength. The mean index doesn't rise from 656 nm to 486, where it is 4.28 and 4.11, so it has no Abbe number.", "Sunlight (AM1.5G) offers 66.7 mA/cm² above the band gap of 0.50 eV, of which a film 500 nm thick on a mirror, with no reflection at its front, absorbs 28.8 by direct transitions. With only the radiative loss of a perfect absorber with that gap, a film's efficiency would be 5.9%. With so indirect a gap a real film also absorbs with a phonon's help, as silicon does, and could be far more efficient.", "Without the coupling, by the same functional and shift, absorption would reach 1 per μm at 2.03 eV, which is 1.19 eV above its band gap of 0.84 eV; the spread between polarisations would be 0.12 eV; at 589 nm the absorption would be 1.8 per μm and the index 3.93; a film's efficiency would be 7.3%."]}, "run_times": {"this_property": ["r²SCAN single point, 2 runs (12 atoms): 12 s (30 k-points) and 28 s (135 k-points) on 4 vCPUs (Intel Xeon).", "r²SCAN single point with band energies, 2 runs (12 atoms, 84 k-points): 23 s (bands at 137 k-points) and 34 s (bands at 54 k-points) on 16 vCPUs (Intel Xeon).", "r²SCAN single point with band energies (12 atoms, 84 k-points, bands at 10 k-points): 22 s on 4 vCPUs (Intel Xeon).", "HSE06 single point with band energies (12 atoms, 48 k-points, bands at 2 k-points): 58 s on 16 vCPUs (Intel Xeon).", "r²SCAN+SOC single point with band energies (12 atoms, 48 k-points, with a search for the band edges over many further k-points): 9 s on 16 vCPUs (AMD EPYC).", "r²SCAN+SOC single point with independent-particle optics (12 atoms, 100 k-points, 800-point k-mesh for the optics, 310 bands): 5.2 min on 16 vCPUs (AMD EPYC).", "r²SCAN single point with independent-particle optics (12 atoms, 100 k-points, 800-point k-mesh for the optics, 155 bands): 38 s on 16 vCPUs (AMD EPYC).", "r²SCAN single point with independent-particle optics (12 atoms, 100 k-points, 155 bands, k·p interpolation between the k-points): 2.5 min on 4 vCPUs (Intel Xeon).", "Together these used 2.3 vCPU-hours."]}}